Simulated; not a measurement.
{"formula": "C10H10N2", "space_group": "P2_1", "property": "spin–orbit splittings at the band edges", "method": {"name": "r²SCAN with spin–orbit coupling", "program": "dft", "known_error": "In our tests on 11 semiconductors with no atom heavier than tellurium, r²SCAN's split-off energies were typically 5% under the measured ones (in Carrier and Wei, arXiv:cond-mat/0403409), while its gaps are usually too narrow, and its spin splittings have had only one test against measurement (Sakano et al., arXiv:1205.3005)."}, "notes": ["The bands, and so the gap, were made self-consistent with spin–orbit coupling, with no atom moved.", "Coordinates of k are in the reciprocal axes of the conventional cell.", "The remaining notes are on the crystal's structure and ground state.", "In a crystal of molecules, the gap in r²SCAN+rVV10 was typically 35 to 45% narrower than by G₀W₀ in our tests."], "structure": {"cell": {"a": 5.416, "b": 8.501, "c": 8.684, "beta": 90.81}, "sites": [["C", "2a", 0.0208, 0, 0.4912], ["C", "2a", 0.05, 0.5423, 0.2359], ["C", "2a", 0.0947, 0.0691, 0.6328], ["C", "2a", 0.1383, 0.9628, 0.202], ["C", "2a", 0.164, 0.0227, 0.3644], ["C", "2a", 0.312, 0.1586, 0.6426], ["C", "2a", 0.3145, 0.0714, 0.115], ["C", "2a", 0.3322, 0.7436, 0.802], ["C", "2a", 0.3812, 0.1145, 0.3745], ["C", "2a", 0.4561, 0.1834, 0.5141], ["H", "2a", 0.0496, 0.4662, 0.8442], ["H", "2a", 0.1473, 0.4309, 0.5151], ["H", "2a", 0.2022, 0.8405, 0.196], ["H", "2a", 0.1826, 0.7453, 0.7167], ["H", "2a", 0.2166, 0.1753, 0.0697], ["H", "2a", 0.2538, 0.7182, 0.9143], ["H", "2a", 0.3663, 0.2101, 0.7522], ["H", "2a", 0.4112, 0.0145, 0.021], ["H", "2a", 0.3792, 0.7554, 0.4779], ["H", "2a", 0.421, 0.8595, 0.8049], ["N", "2a", 0.1714, 0.5168, 0.1295], ["N", "2a", 0.4927, 0.1216, 0.2348]], "relaxed_in": "r²SCAN+rVV10", "starting_structure": "a measured one from the Crystallography Open Database"}, "values": {"r²SCAN_gap_without_the_coupling_eV": 3.07, "r²SCAN_gap_with_the_coupling_eV": 3.07, "valence_top_at": "near k = (0.06, 0, 0.37)", "conduction_bottom_at": "Γ", "valence_spin_splitting_meV": 0, "conduction_spin_splitting_meV": 0, "conduction_spin_splitting_coefficient_α_eV_Å": "under 0.05"}, "ground_state": {"method": "r²SCAN+rVV10", "program": "dft", "energy_above_hull_meV_per_atom": 187, "magnetic_order": "none"}, "notes_on_the_results": {"notes": ["Without the coupling, neither edge is a threefold level that lies clear of the other bands, so no split-off energy is given.", "Spins at the valence edge: the band's two branches lie within 1 meV of each other. The edge lies 0.115 Å⁻¹ from the zone-boundary point k = (0, 0, 0.5), where time reversal makes them meet, and 2.4 meV higher than the band there. That is more than the splitting, so the edge has been moved by something else, and no linear coefficient describes it.", "Spins at the conduction edge: the band's two branches lie within 1 meV of each other. Near Γ they have no splitting that is linear in k, or one with a coefficient under 0.05 eV Å.", "The remaining notes are on the crystal's structure and ground state.", "Its volume ends 6% smaller than in the measured structure from which it began. The calculation leaves out thermal and zero-point expansion."]}, "run_times": {"this_property": ["r²SCAN single point (44 atoms, 24 k-points): 22 s on 4 vCPUs (Intel Xeon).", "r²SCAN single point (44 atoms, 90 k-points): 11 s on 16 vCPUs (Intel Xeon).", "r²SCAN single point with band energies, 2 runs (44 atoms, 24 k-points): 15 s (bands at 27 k-points) and 18 s (bands at 47 k-points) on 16 vCPUs (Intel Xeon).", "r²SCAN+SOC single point with band energies (44 atoms, 24 k-points, with a search for the band edges over many further k-points): 85 s on 16 vCPUs (Intel Xeon).", "Together these used 36 vCPU-minutes."]}}